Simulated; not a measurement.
{"formula": "BaAg2Hg2O4", "space_group": "P4/nbm", "property": "orbital make-up of the electronic states", "method": {"name": "r²SCAN, with Löwdin's projections of the states", "program": "our DFT code", "known_error": "In our tests on 61 crystals, our DFT code and VASP agreed within 0.05 eV on a centre and 1 point on a share nine times in ten, but another choice of orbitals often changes a share by 10 to 60% of itself, and typically moves a centre by 0.1 eV, or by 0.3 for an early metal's d and 0.7 for a metal's p."}, "notes": ["Our DFT code projects the states on free atoms' orbitals, made orthogonal by Löwdin's method, and our own script averages over energy, so counts and shares are approximate.", "A shell's centre is the mean energy of the middle 80% of its filled states, over all its element's atoms, and its marks are the means around their 10% and 90% points. Its count includes its share of the bonds, so a formally empty shell has one too.", "What a shell has below the lowest energy that is counted, as in the 2s bands of N, O and F, is left out, so its count can be short.", "Energies are from the valence-band top, and states are counted down to −12 eV, or −17 for Ba 5p and Hg 5d. A shell may have gaps between its marks, so its centre is a mean and needn't be a level. Weight in a distant band can pull a mark far out, and the centre too.", "The shares of the highest filled and the lowest empty state are means over any states that are degenerate with them. Those within 0.3 eV can differ, since a flatter band nearby can outweigh that state.", "The empty d shell of Ba is projected on for the shares, and not for the counts.", "The d shell of Ba is wide enough to take in part of the neighbours' states, so its weight in the filled states can be too high.", "These states are calculated without spin–orbit coupling, which would split Ba 5p and Hg 5d.", "The remaining notes are on the crystal's structure and ground state.", "r²SCAN puts Cu's and Ag's filled d levels too high, so such a compound's gap is typically 0.8 to 1.5 eV too narrow, and can close."], "caution": "Some of these results are doubtful; see the notes after them.", "values": {"filled_shells": {"Ag 4d": {"electrons_per_atom": 9.7, "centre_eV": -3.12, "lower_mark_eV": -4.5, "upper_mark_eV": -1.3}, "Ba 5p": {"electrons_per_atom": 5.9, "centre_eV": -11.17, "lower_mark_eV": -11.3, "upper_mark_eV": -10.7}, "Hg 5d": {"electrons_per_atom": 9.6, "centre_eV": -6.62, "lower_mark_eV": -7.3, "upper_mark_eV": -4.5}, "O 2p": {"electrons_per_atom": 5.1, "centre_eV": -2.5, "lower_mark_eV": -6.1, "upper_mark_eV": -0.8}}, "shares_within_0.3_eV_of_the_valence_band_top_percent": {"O 2p": 41, "Ag 4d": 41, "Hg 5d": 2, "Ba 5d": 1, "the rest": 15}, "shares_within_0.3_eV_of_the_conduction_band_bottom_percent": {"O 2p": 14, "Ba 5d": 12, "Ag 4d": 2, "Hg 5d": 1, "the rest": 71}, "shares_of_the_highest_filled_state_percent": {"Ag 4d": 44, "O 2p": 43, "Hg 5d": 1, "Ba 5d": 1, "the rest": 11}, "shares_of_the_lowest_empty_state_percent": {"Ba 5d": 14, "O 2p": 12, "the rest": 74}}, "structure": {"origin_choice": 2, "cell": {"a": 6.821, "c": 7.091}, "sites": [["Ag", "4e", 0, 0, 0], ["Ba", "2b", 0.25, 0.25, 0.5], ["Hg", "4h", 0.75, 0.25, 0.2795], ["O", "8m", 0.0419, 0.9581, 0.2887]], "relaxed_in": "r²SCAN", "starting_structure": "a measured one from the Crystallography Open Database"}, "ground_state": {"method": "r²SCAN", "program": "our DFT code", "energy_above_hull_meV_per_atom": 0, "magnetic_order": "none"}, "notes_on_the_results": {"notes": ["The highest energy at which Ba 5p holds most of the states is −11.04 eV, and the next band begins 3.30 eV above that.", "The rest of the states lies in shells that aren't named, such as most elements' outer s, or in no orbital, as between the atoms. At the conduction-band bottom it is so large that the named shells are a poor description. Most metals' empty p shells aren't projected on, so their neighbours' counts and shares take in part of that weight."]}, "run_times": {"this_property": ["Our DFT code, r²SCAN single point with density of states, 2 runs (18 atoms, 4×4×4 k-mesh, 8×8×8 k-mesh for the density of states): 24 to 26 s each on 16 vCPUs (AMD EPYC).", "Of these, the runs added for the analysis of the shells (methods run: r²SCAN) used 6.9 vCPU-minutes.", "Of these, the runs added for the analysis of the band edges (methods run: r²SCAN) used 6.4 vCPU-minutes.", "A calculation may also rest on runs that weren't added for it."]}}